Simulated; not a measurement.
{"formula": "RbSrHgBr5", "space_group": "C2/c", "property": "Bader charges", "method": {"name": "r²SCAN+rVV10, with Bader's analysis of the density", "program": "our DFT code", "known_error": "In our tests on over 100 crystals, our DFT code's and VASP's mean charges of an element differed by 0.01 e in the median, and by about 0.3 e at most, in perchlorates, where our DFT code's match a calculation with all the electrons."}, "notes": ["Sites are numbered by element in the order of the structure's list, and are given only where an element's atoms differ by 0.05 e or more.", "A Bader charge is not an oxidation state: in a salt it's usually smaller, and in an alloy it also counts how the atoms share the space.", "Our own script averages the atoms' charges, and gives any maximum of the density on a bond between two like atoms of a non-metal or metalloid to those atoms.", "The values leave out spin–orbit coupling.", "The remaining notes are on the crystal's structure and ground state.", "The gap of a halide in r²SCAN+rVV10 is typically 25 to 35% too narrow, by our tests."], "values": {"mean_charges_e": {"Rb": 0.87, "Sr": 1.59, "Hg": 0.72, "Br": -0.64}, "charges_of_unlike_sites_e": {"Br1": -0.79, "Br2": -0.58, "Br3": -0.61}, "mean_basin_volumes_Å3": {"Rb": 30.2, "Sr": 19.6, "Hg": 26.8, "Br": 43.7}}, "structure": {"cell": {"a": 9.613, "b": 12.911, "c": 10.535, "beta": 112.3}, "sites": [["Rb", "4e", 0, 0.3555, 0.25], ["Sr", "4a", 0, 0, 0], ["Hg", "4e", 0, 0.6824, 0.25], ["Br", "4e", 0, 0.0974, 0.25], ["Br", "8f", 0.1307, 0.2135, 0.6123], ["Br", "8f", 0.1764, 0.435, 0.9578]], "relaxed_in": "r²SCAN+rVV10", "starting_structure": "a calculated one from the Alexandria database"}, "ground_state": {"method": "r²SCAN+rVV10", "program": "our DFT code", "energy_above_hull_meV_per_atom": 69, "magnetic_order": "none"}, "notes_on_the_results": {"notes": ["The basins leave out 2% of the cell, where the density is under 0.001 electrons per bohr³."]}, "run_times": {"this_property": ["Our DFT code, r²SCAN+rVV10 single point with Bader charges (16 atoms, 84 k-points): 30 s on 16 vCPUs (Intel Xeon)."]}}